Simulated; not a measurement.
{"formula": "Ba3InSb2O9", "space_group": "P-3m1", "property": "optical response and colour of a metal", "method": {"name": "r²SCAN", "program": "dft", "known_error": "In our tests on 21 metals, its reflectance near 633 nm missed the measured one by 4 percentage points in the median, but by 19 to 28 in copper, TiN and AuAl₂, and in an earlier test by 38 in VN."}, "notes": ["The spectrum is that of independent particles, without local fields or spin–orbit coupling. The free electrons' damping isn't calculated, but taken as 0.1 eV. The transitions between bands are smeared by 0.1 eV, and their lifetimes, which would smooth peaks and dips, are left out.", "A reflectance is a flat surface's at normal incidence, and the colour is that of its mirror reflection in daylight. They and ε are means over polarisations. The film is free-standing and has that mean ε, and the sunlight is AM1.5G. The sphere is far smaller than the wavelength, and a value for a range is a mean over photon energy. The dip is the lowest clear local minimum from 390 to 750 nm, and its place is only rough.", "The lowest plasmon is taken as the first energy at which ε₁ rises through zero with an ε₂ under 2, or under 5 if that zero is sharp. The strongest peak of energy loss can lie far higher."], "caution": "The crystal's structure or ground state is in some doubt; see the notes after the results.", "values": {"unscreened_plasma_energy_of_free_electrons_eV": 2.86, "least_unscreened_plasma_energy_over_polarisations_eV": 1.73, "polarisation_of_plasmon_and_onset": "across c", "lowest_plasmon_eV": 1.56, "interband_onset_eV": 4.83, "width_of_clear_window_above_plasmon_eV": 3.27, "reflectance_percent": {"450 nm": 7, "550 nm": 5, "633 nm": 9, "650 nm": 10}, "permittivity_at_633_nm": {"ε1": 0.98, "ε2": 1.3}, "dip_in_reflectance": {"wavelength_nm": 530, "reflectance_percent": 5}, "interband_ε2": {"0.5 eV": 0.0, "0.75 eV": 0.0, "1 eV": 0.0, "1.25 eV": 0.4, "1.5 eV": 5.0, "2 eV": 1.1, "3 eV": 0.21, "5 eV": 1.3}, "colour_CIELAB": {"L*": 29, "a*": 13, "b*": -4, "C*": 13}, "sunlight_absorbed_by_an_opaque_piece_percent": 68, "daylight_through_a_10_nm_film_percent": 92, "width_of_hyperbolic_range_eV": 0.72, "absorption_of_a_small_sphere_in_water_um2_per_um3": {"400 to 700 nm": 5.7, "700 to 1350 nm": 24}, "mean_interband_ε2_from_800_to_2500_nm": 0.96}, "structure": {"cell": {"a": 5.911, "c": 7.238}, "sites": [["Ba", "1a", 0, 0, 0], ["Ba", "2d", "1/3", "2/3", 0.3352], ["In", "1b", 0, 0, 0.5], ["Sb", "2d", "1/3", "2/3", 0.8307], ["O", "3e", 0.5, 0, 0], ["O", "6i", 0.1718, 0.8282, 0.6745]], "relaxed_in": "r²SCAN", "starting_structure": "a calculated one from the Alexandria database"}, "ground_state": {"method": "r²SCAN", "program": "dft", "energy_above_hull_meV_per_atom": 33, "magnetic_order": "none"}, "notes_on_the_results": {"notes": ["The free electrons' plasma energy is 2.86 eV (3.3 across c and 1.7 along c). The plasmon is given for light polarised across c, where the crystal conducts best. With the transitions between bands, the lowest plasmon lies at 1.56 eV, where that polarisation's ε₁ rises through zero and ε₂, with the free electrons' part, is 0.36. By axis, the lowest plasmons are: 1.56 eV across c and 0.64 eV along c.", "Up to 8 eV, the mean ε₂ of the transitions between bands has a local peak of 4.9 at 1.5 eV. For light polarised across c, the ε₂ of the transitions between bands first reaches 1 at 4.83 eV. It stays under 1 from the plasmon up to 4.83 eV, which is a clear window of 3.27 eV.", "At 633 nm, by axis, ε is 1.5 + 0.44i across c and −0.01 + 2.9i along c. Depending on the polarisation, it reflects 2% across c and 24% along c, a contrast of 22 points.", "Between 0.5 and 5 eV, a small sphere of it in water absorbs with its most prominent peak at 1.18 eV, where its cross-section for each volume is 127 μm² per μm³ and ε is −3.5 + 0.65i for the polarisation that absorbs most. The sphere's plasmon needs ε₁ near −3.5 and a small ε₂.", "From 0.68 eV to 1.40 eV the crystal is hyperbolic: ε₁ is negative for one polarisation and positive for another, and in both larger in size than ε₂. The loss matters least at 0.92 eV, where ε is −8.4 + 1.4i across c and 4.7 + 0.38i along c. Its lower end is set by the positive ε₁, and just beyond it ε is 0.77 + 0.98i along c. Its upper end is set by the positive ε₁, and just beyond it ε is 12 + 12i along c.", "The remaining notes are on the crystal's structure and ground state.", "By the formula's charges, its Sb has a partly filled s shell, so in the real crystal those ions may split into two valences and open a gap. In our tests BaBiO₃, SrBiO₃ and BiO₂ were metals with one Bi site, but had gaps in lower forms with two."]}, "run_times": {"this_property": ["r²SCAN single point with independent-particle optics (15 atoms, 288 k-points, 147 bands, k·p interpolation between the k-points): 82 s on 4 vCPUs (AMD EPYC)."]}}